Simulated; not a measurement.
{"formula": "BiNpTe", "space_group": "P4/nmm", "property": "relaxed structure and formation energy", "method": {"name": "r²SCAN+rVV10", "program": "dft", "known_error": "On compounds of Pa to Cm in our tests, with or without rVV10, it missed over 50 measured formation enthalpies by 0.07 to 0.08 eV per atom and 147 volumes by 2.2% on average."}, "notes": ["A learned potential took the relaxation's first steps, and DFT finished it. No distortion of lower symmetry was looked for, except any that an order of spins or orbitals brings, so the crystal may be unstable against one.", "The values with spin–orbit coupling rest on a further run, with no atom moved and the spins started along c. All the others leave it out. With Pa to Cm we haven't tested the coupling's effect on the formation energy against measurement, and it can differ much between functionals and between programs.", "The hull is built from a list of measured and predicted phases of these elements, in the same method. Most of those were relaxed by a learned potential and then loosely by DFT, which in a few left the potential's cell as it was.", "In our tests the cohesive energies of Th to Cm missed by up to 1 eV per atom.", "Without spin–orbit coupling, which lowers free atoms of Tl, Pb, Bi and Po, the cohesive energy is too high.", "The states at the Fermi level are averaged over about 0.1 eV.", "The formation energy is relative to rhombohedral Bi, α-Np and trigonal Te.", "Our list of phases has no other structure of this formula, so none was compared.", "A partly filled 5f shell has several states in r²SCAN, and a calculation can end in one that is up to 0.1 eV per atom above the lowest, with another gap and another ranking of the magnetic orders. In our tests, r²SCAN's volumes for metals with moments on uranium, plutonium or americium ran from 6% too small to 15% too large.", "The moments on neptunium are the spins alone, without the orbital moment, which opposes the spin and is usually as large or larger. The real moments on neptunium, and their order, may be quite different, and in many such metals they vanish.", "Neptunium has no stable isotope, so this crystal is radioactive.", "r²SCAN+rVV10 can give a metal moments that are too large, or that the real one lacks, and can choose the wrong order."], "caution": "Some of these results are doubtful; see the notes after them.", "values": {"formation_energy_eV_per_atom": -1.025, "energy_above_hull_meV_per_atom": 0, "cohesive_energy_eV_per_atom": 4.35, "band_gap_eV": 0.0, "states_at_fermi_level_per_eV_per_atom": 0.08, "unenhanced_sommerfeld_coefficient_mJ_per_K2_per_mol_of_atoms": 0.18, "density_g_per_cm3": 10.37, "volume_Å3_per_atom": 30.62, "magnetic_order": "antiferromagnetic", "kind_of_order_is_decided_in_this_method": true, "net_moment_μB_per_formula_unit": 0.0, "formation_energy_with_spin_orbit_eV_per_atom": -0.947, "band_gap_with_spin_orbit_eV": 0.0, "states_at_fermi_level_with_spin_orbit_per_eV_per_atom": 0.019, "dimensions_of_bonding": 3, "is_polar": false, "nearest_neighbours_Å": {"Bi–Bi": 3.13, "Np–Te": 3.23}, "neighbours": {"Bi": "4 Bi at 3.13 Å and 4 Np at 3.47 Å", "Np": "5 Te (4 at 3.23 and 1 at 3.25 Å) and 4 Bi at 3.47 Å", "Te": "5 Np (4 at 3.23 and 1 at 3.25 Å) [TeNp₅ square pyramid]"}, "lowest_mixture_of_other_formulas": [{"formula": "Np2Te3", "space_group": "Pnma", "share_of_atoms": 0.556, "formation_energy_eV_per_atom": -1.35, "structure_is_by_analogy": true}, {"formula": "NpBi2", "space_group": "Cmcm", "share_of_atoms": 0.333, "formation_energy_eV_per_atom": -0.481, "structure_is_from": "Alexandria"}, {"formula": "Bi", "share_of_atoms": 0.111}]}, "structure": {"origin_choice": 2, "cell": {"a": 4.423, "c": 9.392}, "sites": [["Bi", "2a", 0.75, 0.25, 0], ["Np", "2c", 0.25, 0.25, 0.2841], ["Te", "2c", 0.25, 0.25, 0.6298]], "relaxed_in": "r²SCAN+rVV10", "before_relaxation": {"source": "a calculated one, made by putting other elements into a structure from the Materials Project or the Crystallography Open Database and relaxing it with the learned potential PET-OMat", "space_group": "P4/nmm", "origin_choice": 2, "cell": {"a": 4.432, "c": 9.275}, "sites": [["Bi", "2a", 0.75, 0.25, 0], ["Np", "2c", 0.25, 0.25, 0.287], ["Te", "2c", 0.25, 0.25, 0.6332]]}}, "notes_on_the_results": {"notes": ["Through its 5 Te, Np shares edges with 8 Np, and corners with 4 Np (Np–Te–Np 151°). That count leaves out Bi.", "The relaxed crystal is itself among the listed phases, one built by analogy with a form of BiUTe.", "A distortion to a lower symmetry strains the crystal by up to 0.4% and shifts atoms by up to 0.04 Å, which is averaged out in the structure that is given.", "It has no gap, as the valence and conduction bands overlap, by at least 0.39 eV. DFT can miss strong correlation in the 5f bands of neptunium, so the real states at the Fermi level may be quite different.", "With spin–orbit coupling any gap is at most 0.01 eV."]}, "run_times": {"relaxation_and_ground_state": ["r²SCAN+rVV10 single point, 7 runs (spin-polarised): from 48 s (6 atoms, 196 k-points, light settings) to 2.1 min (6 atoms, 486 k-points) on 4 vCPUs (Intel Xeon), summing to 8.3 min.", "r²SCAN+rVV10 single point, 7 runs (spin-polarised): from 8 s (12 atoms, 96 k-points, light settings) to 2.7 min (12 atoms, 252 k-points) on 16 vCPUs, summing to 9.3 min.", "r²SCAN+rVV10 relaxation, 5 runs (spin-polarised): from 33 s (6 atoms, 486 k-points, 4 steps) to 8.9 min (12 atoms, 252 k-points, 4 steps) on 16 vCPUs, summing to 19 min.", "r²SCAN+rVV10 single point with band energies, 3 runs (6 atoms, 486 k-points, spin-polarised): from 54 s (bands at 25 k-points) to 6.3 min (bands at 40 k-points) on 16 vCPUs, summing to 8.5 min.", "r²SCAN+rVV10 single point with density of states (6 atoms, 120 k-points, 960-point k-mesh for the density of states, spin-polarised): 35 s on 16 vCPUs (AMD EPYC).", "r²SCAN+rVV10+SOC single point with density of states (6 atoms, 120 k-points, 960-point k-mesh for the density of states): 11 min on 16 vCPUs (Intel Xeon).", "r²SCAN+rVV10+SOC single point with band energies (6 atoms, 120 k-points, bands at 13 k-points): 2.7 min on 16 vCPUs (AMD EPYC).", "Together these used 14 vCPU-hours."]}}